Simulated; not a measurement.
{"formula": "C10H26Cl2MgN6O8", "space_group": "P-1", "property": "electric field gradients and quadrupole couplings", "method": {"name": "r²SCAN+rVV10", "program": "dft", "known_error": "In our tests on 74 crystals, 83 quadrupole couplings of various elements lay typically 10% from the measured ones, and within 25% four times in five, though small ones can be far off."}, "notes": ["The gradients are for atoms at rest. Vzz is the tensor's principal value of largest size. A coupling is the size of eQVzz/h, for the isotope's tabulated quadrupole moment Q (Stone, IAEA, INDC(NDS)-0833, 2021). A site's number counts its element's sites in the structure's order.", "Our tests had no ²H, and no ¹⁴N in a molecule. Where water or a CH₃, NH₃ or NH₄ group turns, a measured coupling is an average, and can be far smaller.", "The remaining notes are on the crystal's structure and ground state.", "In a crystal of molecules, the gap in r²SCAN+rVV10 was typically 35 to 45% narrower than by G₀W₀ in our tests."], "caution": "Some of these results are doubtful; see the notes after them.", "structure": {"cell": {"a": 7.446, "b": 7.473, "c": 10.121, "alpha": 104.09, "beta": 93.72, "gamma": 116.58}, "sites": [["N", "2i", 0.1209, 0.8455, 0.6071], ["N", "2i", 0.1137, 0.3298, 0.608], ["N", "2i", 0.438, 0.8656, 0.6277], ["H", "2i", 0.0282, 0.4713, 0.7765], ["H", "2i", 0.1392, 0.863, 0.7817], ["H", "2i", 0.1148, 0.0056, 0.2553], ["H", "2i", 0.1596, 0.8454, 0.1469], ["H", "2i", 0.239, 0.8337, 0.9162], ["H", "2i", 0.2851, 0.4072, 0.0722], ["H", "2i", 0.3142, 0.6359, 0.3571], ["H", "2i", 0.3222, 0.2477, 0.6887], ["H", "2i", 0.3201, 0.4729, 0.7963], ["H", "2i", 0.3883, 0.2694, 0.0239], ["H", "2i", 0.4358, 0.4902, 0.6485], ["H", "2i", 0.4787, 0.9716, 0.7236], ["H", "2i", 0.4521, 0.1625, 0.412], ["Mg", "1a", 0, 0, 0], ["C", "2i", 0.0212, 0.6184, 0.3326], ["C", "2i", 0.0642, 0.2162, 0.468], ["C", "2i", 0.2076, 0.6769, 0.4063], ["C", "2i", 0.2564, 0.7976, 0.5478], ["C", "2i", 0.3112, 0.3887, 0.69], ["O", "2i", 0.0646, 0.902, 0.1612], ["O", "2i", 0.1262, 0.8489, 0.8765], ["O", "2i", 0.1948, 0.1755, 0.4163], ["O", "2i", 0.2803, 0.2746, 0.0723], ["Cl", "2i", 0.3669, 0.7316, 0.0746]], "relaxed_in": "r²SCAN+rVV10", "starting_structure": "a measured one from the Crystallography Open Database"}, "values": {"sites": {"N1": {"Vzz_1e21_V_per_m2": -5.85, "asymmetry": 0.97, "isotope": "14N", "quadrupole_coupling_size_MHz": 2.89, "highest_NQR_line_MHz": 2.87}, "N2": {"Vzz_1e21_V_per_m2": -6.2, "asymmetry": 0.05, "isotope": "14N", "quadrupole_coupling_size_MHz": 3.07, "highest_NQR_line_MHz": 2.34}, "N3": {"Vzz_1e21_V_per_m2": -7.14, "asymmetry": 0.29, "isotope": "14N", "quadrupole_coupling_size_MHz": 3.53, "highest_NQR_line_MHz": 2.9}, "H1": {"Vzz_1e21_V_per_m2": 2.76, "asymmetry": 0.08, "isotope": "2H", "quadrupole_coupling_size_MHz": 0.191, "highest_NQR_line_MHz": 0.147}, "H2": {"Vzz_1e21_V_per_m2": 2.78, "asymmetry": 0.18, "isotope": "2H", "quadrupole_coupling_size_MHz": 0.192, "highest_NQR_line_MHz": 0.153}, "H3": {"Vzz_1e21_V_per_m2": 2.96, "asymmetry": 0.16, "isotope": "2H", "quadrupole_coupling_size_MHz": 0.205, "highest_NQR_line_MHz": 0.162}, "H4": {"Vzz_1e21_V_per_m2": 3.69, "asymmetry": 0.11, "isotope": "2H", "quadrupole_coupling_size_MHz": 0.255, "highest_NQR_line_MHz": 0.199}, "H5": {"Vzz_1e21_V_per_m2": 3.87, "asymmetry": 0.12, "isotope": "2H", "quadrupole_coupling_size_MHz": 0.267, "highest_NQR_line_MHz": 0.208}, "H6": {"Vzz_1e21_V_per_m2": 3.72, "asymmetry": 0.12, "isotope": "2H", "quadrupole_coupling_size_MHz": 0.257, "highest_NQR_line_MHz": 0.201}, "H7": {"Vzz_1e21_V_per_m2": 2.94, "asymmetry": 0.1, "isotope": "2H", "quadrupole_coupling_size_MHz": 0.203, "highest_NQR_line_MHz": 0.157}, "H8": {"Vzz_1e21_V_per_m2": 2.72, "asymmetry": 0.07, "isotope": "2H", "quadrupole_coupling_size_MHz": 0.188, "highest_NQR_line_MHz": 0.144}, "H9": {"Vzz_1e21_V_per_m2": 2.75, "asymmetry": 0.1, "isotope": "2H", "quadrupole_coupling_size_MHz": 0.19, "highest_NQR_line_MHz": 0.147}, "H10": {"Vzz_1e21_V_per_m2": 3.6, "asymmetry": 0.13, "isotope": "2H", "quadrupole_coupling_size_MHz": 0.249, "highest_NQR_line_MHz": 0.195}, "H11": {"Vzz_1e21_V_per_m2": 2.75, "asymmetry": 0.08, "isotope": "2H", "quadrupole_coupling_size_MHz": 0.19, "highest_NQR_line_MHz": 0.146}, "H12": {"Vzz_1e21_V_per_m2": 3.31, "asymmetry": 0.18, "isotope": "2H", "quadrupole_coupling_size_MHz": 0.229, "highest_NQR_line_MHz": 0.182}, "H13": {"Vzz_1e21_V_per_m2": 3.32, "asymmetry": 0.19, "isotope": "2H", "quadrupole_coupling_size_MHz": 0.229, "highest_NQR_line_MHz": 0.183}, "Mg": {"Vzz_1e21_V_per_m2": 0.28, "asymmetry": 0.59, "isotope": "25Mg", "quadrupole_coupling_size_MHz": 1.34, "highest_NQR_line_MHz": 0.38}, "C1": {"Vzz_1e21_V_per_m2": -3.67, "asymmetry": 0.78}, "C2": {"Vzz_1e21_V_per_m2": 2.18, "asymmetry": 0.82}, "C3": {"Vzz_1e21_V_per_m2": 0.84, "asymmetry": 1.0}, "C4": {"Vzz_1e21_V_per_m2": 3.3, "asymmetry": 0.53}, "C5": {"Vzz_1e21_V_per_m2": 3.88, "asymmetry": 0.08}, "O1": {"Vzz_1e21_V_per_m2": -13.3, "asymmetry": 0.83, "isotope": "17O", "quadrupole_coupling_size_MHz": 8.25, "highest_NQR_line_MHz": 2.25}, "O2": {"Vzz_1e21_V_per_m2": -13.8, "asymmetry": 0.81, "isotope": "17O", "quadrupole_coupling_size_MHz": 8.53, "highest_NQR_line_MHz": 2.33}, "O3": {"Vzz_1e21_V_per_m2": -12.4, "asymmetry": 0.84, "isotope": "17O", "quadrupole_coupling_size_MHz": 7.65, "highest_NQR_line_MHz": 2.08}, "O4": {"Vzz_1e21_V_per_m2": -14.3, "asymmetry": 0.76, "isotope": "17O", "quadrupole_coupling_size_MHz": 8.83, "highest_NQR_line_MHz": 2.43}, "Cl": {"Vzz_1e21_V_per_m2": 2.07, "asymmetry": 0.87, "Vzz_axis": "at 37° to the line to its nearest atom, an H", "isotope": "35Cl", "quadrupole_coupling_size_MHz": 4.09, "highest_NQR_line_MHz": 2.29}}}, "ground_state": {"method": "r²SCAN+rVV10", "program": "dft", "energy_above_hull_meV_per_atom": 100, "magnetic_order": "none"}, "notes_on_the_results": {"notes": ["By Löwdin's projections, Cl's p orbital along the axis of Vzz holds 1.84 electrons, and the two across it 1.91 each on average. These counts move charge from anions to cations, so they compare only between sites with like neighbours, and to about 0.03 electron. In our tests an imbalance of under 0.2 electron followed the gradient poorly.", "Where the asymmetry is near 1, Vzz's sign and axis say little.", "The remaining notes are on the crystal's structure and ground state.", "Its volume ends 11% smaller and its cell's b ends 6% shorter than in the measured structure from which it began. The calculation leaves out thermal and zero-point expansion."]}, "run_times": {"this_property": ["r²SCAN+rVV10 single point with electric field gradients (53 atoms, 90 k-points): 25 s on 16 vCPUs (AMD EPYC).", "r²SCAN+rVV10 single point (53 atoms, 90 k-points): 26 s on 16 vCPUs (AMD EPYC).", "Together these used 14 vCPU-minutes."]}}